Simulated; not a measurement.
{"formula": "GdBi2O4Br", "space_group": "P4/mmm", "property": "dielectric response", "method": {"name": "r²SCAN finite displacements for the vibrations and the Born charges, by forces and Berry phases, and HSE06 perturbation theory for the electronic permittivity, at 0 K, in its magnetic order", "program": "dft", "known_error": "In our tests of this method on magnetic insulators in which HSE06 gave a value, most of them with a U, the electronic permittivity was typically 5% from the measured one (12 crystals, whose mean errors reached 10%), and the static one typically 7% (15, many measured at room temperature, whose mean errors reached 21%)."}, "notes": ["The indices and the reflectance, at normal incidence, hold well below the gap and above the vibrations, and the polarisability is by Clausius and Mossotti's relation. A single permittivity is a mean over directions, and the single index and the reflectance follow from the mean electronic permittivity. The principal indices are listed lowest first, and the birefringence is their spread.", "Tensors have x along a and y in the plane of a and b, and a Born tensor is that of the atom at its site's listed position, with a row for each direction of the field.", "The listed frequencies are harmonic, at Γ and transverse, with each degenerate set given once. Stability away from Γ wasn't calculated.", "The values leave out spin–orbit coupling.", "The remaining notes are on the crystal's structure and ground state.", "The gap in r²SCAN is typically 20 to 30% too narrow, by our tests.", "With spin–orbit coupling a gap in r²SCAN is usually too narrow, so it needn't be nearer the real one than the gap without.", "r²SCAN can choose the wrong magnetic order, or give one to a crystal that really has none."], "caution": "Some of these results are doubtful; see the notes after them.", "values": {"static_permittivity": 25.3, "electronic_permittivity": 5.19, "ionic_permittivity": 20.1, "refractive_index": 2.28, "principal_refractive_indices": [2.167, 2.331, 2.331], "birefringence": 0.164, "reflectance_below_the_gap": 0.152, "electronic_polarisability_Å3_per_formula_unit": 19.7, "static_permittivity_tensor": [[30.0, 0, 0], [0, 30.0, 0], [0, 0, 15.9]], "electronic_permittivity_tensor": [[5.43, 0, 0], [0, 5.43, 0], [0, 0, 4.7]], "born_charges_e": [{"site": "Gd", "mean": 4.24, "tensor": [[3.77, 0, 0], [0, 3.77, 0], [0, 0, 5.18]]}, {"site": "Bi", "mean": 4.36, "tensor": [[5.14, 0, 0], [0, 5.14, 0], [0, 0, 2.81]]}, {"site": "O", "mean": -2.78, "tensor": [[-3.87, 0, 0], [0, -2.22, 0], [0, 0, -2.23]]}, {"site": "Br", "mean": -1.87}], "infrared_active_frequencies_cm-1": [66, 79, 105, 195, 265, 413, 447], "permittivity_that_each_adds": [7.54, 2.78, 0.55, 0.02, 7.9, 0.94, 0.36], "other_optical_frequencies_cm-1": [57, 121, 270, 309, 416, 453, 534], "highest_polar_longitudinal_frequency_cm-1": 532}, "structure": {"cell": {"a": 3.904, "c": 9.291}, "sites": [["Gd", "1a", 0, 0, 0], ["Bi", "2h", 0.5, 0.5, 0.2694], ["O", "4i", 0, 0.5, 0.152], ["Br", "1b", 0, 0, 0.5]], "relaxed_in": "r²SCAN", "starting_structure": "a measured one from the Crystallography Open Database"}, "ground_state": {"method": "r²SCAN", "program": "dft", "energy_above_hull_meV_per_atom": 0, "magnetic_order": "antiferromagnetic"}, "notes_on_the_results": {"notes": ["Those differ slightly, which adds to the error of any difference between the runs, and can by itself fail a check.", "Perturbation theory here doesn't take r²SCAN with spin, so the electronic permittivity is HSE06's, on the same structure. The field's k-mesh was a little too coarse. So HSE06's response is corrected by half of the change that PBEsol shows from that mesh to a converged one, since HSE06's electronic permittivity changed by about that share in our tests. Uncorrected, the mean electronic permittivity is 5.12.", "Of the 20.1 that the ions add to the mean permittivity, 7.90 comes from the vibration at 265 cm⁻¹ (kinetic energy 89% O), 7.54 from that at 66 cm⁻¹ (87% Br and 12% Bi) and 2.78 from that at 79 cm⁻¹ (86% Br). The polar vibrations' mean frequency, weighted by what each adds and taken over inverse squares, is 93 cm⁻¹.", "The lowest optical vibration's kinetic energy is 96% Bi, and the highest one's 96% O.", "The structure's symmetry forbids piezoelectricity.", "For comparison, the crystal was relaxed again and calculated wholly in PBEsol. Its volume there is 2.7% smaller. Its gap on the k-mesh is then 1.17 eV. That gives a mean electronic permittivity of 6.23 and a static one of 25.7, with the lowest vibration at 57 cm⁻¹. That relaxation, and any run in PBEsol with phonons or Berry phases, count in this record's times, but not in its values."]}, "run_times": {"this_property": ["r²SCAN finite-difference Γ-point phonons with their ground state (16 atoms, 75 k-points, spin-polarised): 2.0 min on 16 vCPUs (AMD EPYC).", "r²SCAN single point with Berry-phase polarisation, 11 runs (16 atoms, 6×6×6 k-mesh, spin-polarised): 16 to 72 s each on 16 vCPUs (AMD EPYC), summing to 5.8 min.", "HSE06 single point (16 atoms, 25 k-points, spin-polarised): 24 s on 16 vCPUs (AMD EPYC).", "HSE06 DFPT permittivity and Born charges with their ground state (16 atoms, 25 k-points, spin-polarised): 13 min on 32 vCPUs (AMD EPYC).", "PBEsol single point (16 atoms, 32 k-points, spin-polarised): 11 s on 4 vCPUs (AMD EPYC).", "PBEsol single point (16 atoms, 147 k-points, spin-polarised): 17 s on 4 vCPUs (AMD EPYC).", "PBEsol single point with band energies (16 atoms, 147 k-points, bands at 49 k-points, spin-polarised): 14 s on 16 vCPUs (AMD EPYC).", "PBEsol single point with band energies, 2 runs (16 atoms, 147 k-points, spin-polarised): 18 s (bands at 17 k-points) and 19 s (bands at 10 k-points) on 4 vCPUs (AMD EPYC).", "PBEsol DFPT permittivity and Born charges with their ground state (16 atoms, 25 k-points, spin-polarised): 52 s on 16 vCPUs (AMD EPYC).", "PBEsol DFPT permittivity and Born charges with their ground state (16 atoms, 100 k-points, further k-points of its own for the field's response, spin-polarised): 53 s on 16 vCPUs (AMD EPYC).", "PBEsol relaxation (16 atoms, 32 k-points, spin-polarised, 6 steps): 17 s on 4 vCPUs (AMD EPYC).", "PBEsol relaxation (16 atoms, 147 k-points, spin-polarised, 2 steps): 9 s on 16 vCPUs (AMD EPYC).", "PBEsol single point with band energies (16 atoms, 147 k-points, bands at 49 k-points, spin-polarised): 14 s on 16 vCPUs (AMD EPYC).", "PBEsol single point with band energies, 2 runs (16 atoms, 147 k-points, spin-polarised): 19 s (bands at 18 k-points) and 19 s (bands at 10 k-points) on 4 vCPUs (AMD EPYC).", "PBEsol DFPT Γ-point phonons, permittivity and Born charges with their ground state (16 atoms, 100 k-points, further k-points of its own for the field's response, spin-polarised): 2.0 min on 16 vCPUs (AMD EPYC).", "Together these used 11 vCPU-hours."]}}